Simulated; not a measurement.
{"formula": "Ca3Fe5Sn3O16", "space_group": "Pm", "property": "Bader charges", "method": {"name": "r²SCAN+U (U = 2.5 eV on Fe), with Bader's analysis of the density", "program": "our DFT code", "known_error": "In our tests on over 100 crystals, our DFT code's and VASP's mean charges of an element differed by 0.01 e in the median, and by about 0.3 e at most, in perchlorates, where our DFT code's match a calculation with all the electrons."}, "notes": ["Sites are numbered by element in the order of the structure's list, and are given only where an element's atoms differ by 0.05 e or more.", "A Bader charge is not an oxidation state: in a salt it's usually smaller, and in an alloy it also counts how the atoms share the space.", "Our own script averages the atoms' charges, and gives any maximum of the density on a bond between two like atoms of a non-metal or metalloid to those atoms.", "Electrons between the atoms, as in an electride, count as an atom's unless the density has a maximum there.", "The values leave out spin–orbit coupling.", "The remaining notes are on the crystal's structure and ground state.", "r²SCAN+U can choose the wrong magnetic order, or give one to a crystal that really has none."], "caution": "The crystal's structure or ground state is in some doubt; see the notes after the results.", "structure": {"cell": {"a": 9.322, "b": 3.101, "c": 10.839, "beta": 90.24}, "sites": [["Ca", "1a", 0, 0, 0], ["Ca", "1a", 0.4942, 0, 0.1975], ["Ca", "1b", 0.0121, 0.5, 0.4934], ["Fe", "1a", 0.3181, 0, 0.9648], ["Fe", "1a", 0.3255, 0, 0.4462], ["Fe", "1a", 0.8228, 0, 0.2282], ["Fe", "1a", 0.8323, 0, 0.7357], ["Fe", "1b", 0.1669, 0.5, 0.2353], ["Sn", "1b", 0.2042, 0.5, 0.7335], ["Sn", "1b", 0.6625, 0.5, 0.9401], ["Sn", "1b", 0.6783, 0.5, 0.4594], ["O", "1a", 0.0507, 0, 0.6824], ["O", "1a", 0.1278, 0, 0.3653], ["O", "1a", 0.2292, 0, 0.1297], ["O", "1a", 0.3337, 0, 0.7789], ["O", "1a", 0.5411, 0, 0.4853], ["O", "1a", 0.6398, 0, 0.8194], ["O", "1a", 0.7281, 0, 0.0577], ["O", "1a", 0.8325, 0, 0.4187], ["O", "1b", 0.1648, 0.5, 0.9205], ["O", "1b", 0.2613, 0.5, 0.5519], ["O", "1b", 0.3646, 0.5, 0.3216], ["O", "1b", 0.4632, 0.5, 0.019], ["O", "1b", 0.6674, 0.5, 0.27], ["O", "1b", 0.7923, 0.5, 0.6231], ["O", "1b", 0.872, 0.5, 0.8644], ["O", "1b", 0.9641, 0.5, 0.1738]], "relaxed_in": "r²SCAN+U (U = 2.5 eV on Fe)", "starting_structure": "a calculated one from the Materials Project"}, "values": {"mean_charges_e": {"Ca": 1.57, "Fe": 1.83, "Sn": 2.52, "O": -1.34}, "charges_of_unlike_sites_e": {"Fe1": 1.71, "Fe2": 1.93, "Fe3": 1.69, "Fe4": 1.92, "Fe5": 1.9, "O1": -1.36, "O2": -1.35, "O3": -1.32, "O4": -1.28, "O5": -1.29, "O6": -1.25, "O7": -1.36, "O8": -1.37, "O9": -1.37, "O10": -1.32, "O11": -1.35, "O12": -1.38, "O13": -1.37, "O14": -1.31, "O15": -1.37, "O16": -1.37}, "mean_basin_volumes_Å3": {"Ca": 10.9, "Fe": 8.1, "Sn": 10.1, "O": 13.0}}, "ground_state": {"method": "r²SCAN+U", "program": "our DFT code", "energy_above_hull_meV_per_atom": 65, "magnetic_order": "antiferromagnetic", "kind_of_order_is_decided_in_this_method": false}, "notes_on_the_results": {"notes": ["The remaining notes are on the crystal's structure and ground state.", "The magnetic order is undecided, since the lowest states are too close to rank with confidence.", "The ground state's Fermi level lies about 0.7 eV above a gap of about 1.1 eV, with 2 electrons between them for every 54 atoms.", "The crystal comes out as a metal with its U, which suits insulators: a U favours moments, and an order of charges or orbitals that would open a gap can be missed."]}, "run_times": {"this_property": ["Our DFT code, r²SCAN+U single point with Bader charges (54 atoms, 144 k-points, spin-polarised): 13 min on 16 vCPUs (AMD EPYC)."]}}